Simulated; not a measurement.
{"formula": "Rh2NiGe", "space_group": "Fmmm", "property": "plasma frequency and Fermi velocity", "method": {"name": "r²SCAN", "program": "The DFT code and BoltzTraP2 26.3.1", "known_error": "In our tests on 28 metals, its plasma frequencies missed the measured ones by 13% in the median and were mostly too high, most of all in the magnets Fe and FeSn, at 1.7 and 2.6 times the measured."}, "notes": ["BoltzTraP2 interpolated the bands from 343 irreducible k-points. The sums over the Fermi surface are at 300 K, without spin–orbit coupling. The plasma frequency is Drude's, unscreened. All electrons are taken to have one mean free path λ, which isn't calculated. Correlations that make electrons heavier are left out.", "These are the figures of the magnetic order that is given, and can change much with that order.", "The remaining notes are on the crystal's structure and ground state.", "r²SCAN can give a metal moments that are too large, or that the real one lacks, and can choose the wrong order."], "caution": "The crystal's structure or ground state is in some doubt; see the notes after the results.", "values": {"plasma_frequency_eV": 3.41, "rms_fermi_velocity_1e5_m_per_s": 2.75, "resistivity_times_mean_free_path_1e-16_ohm_m2": 12.9, "lowest_plasma_frequency_eV": 3.05, "highest_plasma_frequency_eV": 3.79, "resistivity_times_mean_free_path_along_best_axis_1e-16_ohm_m2": 10.7, "resistivity_times_mean_free_path_along_worst_axis_1e-16_ohm_m2": 14.8, "spin_polarisation_of_current_percent": 30}, "structure": {"cell": {"a": 6.733, "b": 7.802, "c": 7.916}, "sites": [["Rh", "8f", 0.25, 0.25, 0.25], ["Rh", "8g", 0.2061, 0, 0], ["Ni", "8h", 0, 0.2804, 0], ["Ge", "8i", 0, 0, 0.2701]], "relaxed_in": "r²SCAN", "starting_structure": "a calculated one from the Alexandria database"}, "ground_state": {"method": "r²SCAN", "program": "dft", "energy_above_hull_meV_per_atom": 61, "magnetic_order": "ferromagnetic", "kind_of_order_is_decided_in_this_method": false}, "notes_on_the_results": {"notes": ["The plasma frequency is 3.79 eV along a, 3.36 along b and 3.05 along c, with a root mean square of 3.41.", "The resistivity times λ is 10.7 × 10⁻¹⁶ Ω m² along a, 13.9 along b and 14.8 along c, with a harmonic mean of 12.9.", "The mean plasma frequency is 2.75 eV for the majority spin and 2.01 eV for the minority spin, which add in squares. In these sums the two spins have 0.34 and 0.43 states per eV and atom, with root-mean-square velocities of 3.32 and 2.18 × 10⁵ m/s. With one relaxation time, the current's spin polarisation is 30%, in favour of the majority spin.", "The remaining notes are on the crystal's structure and ground state.", "Another structure of this formula, one built by analogy with a form of Rh₂MnGe, in space group Fm-3m, lies 27 meV per atom below the crystal.", "The magnetic order is undecided, since the lowest states are too close to rank with confidence."]}, "run_times": {"this_property": ["r²SCAN single point with band energies, 3 runs (8 atoms, 10×10×10 k-mesh, spin-polarised): from 37 s (bands at 125 k-points) to 55 s (bands at 343 k-points) on 16 vCPUs (Intel Xeon), summing to 2.2 min.", "BoltzTraP2, band interpolation and Boltzmann transport, 2 runs (8 atoms, 13 bands): 7 s (343 irreducible k-points) and 11 s (125 irreducible k-points) on 4 vCPUs (Intel Xeon).", "Together these used 37 vCPU-minutes."]}}